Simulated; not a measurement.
{"formula": "La2CoSi", "space_group": "P2_1/m", "property": "Bader charges", "method": {"name": "r²SCAN, with Bader's analysis of the density", "program": "our DFT code", "known_error": "In our tests on over 100 crystals, our DFT code's and VASP's mean charges of an element differed by 0.01 e in the median, and by about 0.3 e at most, in perchlorates, where our DFT code's match a calculation with all the electrons."}, "notes": ["Sites are numbered by element in the order of the structure's list, and are given only where an element's atoms differ by 0.05 e or more.", "A Bader charge is not an oxidation state: in a salt it's usually smaller, and in an alloy it also counts how the atoms share the space.", "Our own script averages the atoms' charges, and gives any maximum of the density on a bond between two like atoms of a non-metal or metalloid to those atoms.", "Electrons between the atoms, as in an electride, count as an atom's unless the density has a maximum there.", "The remaining notes are on the crystal's structure and ground state.", "r²SCAN puts the magnetic metals Cr, Fe and Co too low in energy beside many of their compounds, so one that has been made can seem unstable, most of all where that element is among its competing phases.", "r²SCAN can give a metal moments that are too large, or that the real one lacks, and can choose the wrong order."], "caution": "The crystal's structure or ground state is in some doubt; see the notes after the results.", "structure": {"cell": {"a": 6.054, "b": 4.329, "c": 8.206, "beta": 109.89}, "sites": [["La", "2e", 0.2281, 0.25, 0.4181], ["La", "2e", 0.2311, 0.25, 0.9568], ["Co", "2e", 0.4942, 0.25, 0.7531], ["Si", "2e", 0.6578, 0.25, 0.2883]], "relaxed_in": "r²SCAN", "starting_structure": "a calculated one from the Alexandria database"}, "values": {"mean_charges_e": {"La": 1.13, "Co": -1.06, "Si": -1.2}, "charges_of_unlike_sites_e": {"La1": 1.21, "La2": 1.05}, "mean_basin_volumes_Å3": {"La": 26.6, "Co": 22.0, "Si": 26.0}}, "ground_state": {"method": "r²SCAN", "program": "our DFT code", "energy_above_hull_meV_per_atom": 89, "magnetic_order": "antiferromagnetic"}, "notes_on_the_results": {"notes": ["The remaining notes are on the crystal's structure and ground state.", "Another structure of this formula, one from Alexandria in space group R3m, lies 32 meV per atom below the crystal."]}, "run_times": {"this_property": ["Our DFT code, r²SCAN single point with Bader charges (16 atoms, 240 k-points, spin-polarised): 21 min on 16 vCPUs (Intel Xeon)."]}}